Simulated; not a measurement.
{"formula": "Ca2MgIr3Ge4", "space_group": "P-4m2", "property": "optical response and colour of a metal", "method": {"name": "r²SCAN", "program": "our DFT code", "known_error": "In our tests on 21 metals, its reflectance near 633 nm missed the measured one by 4 percentage points in the median, but by 19 to 28 in copper, TiN and AuAl₂, and in an earlier test by 38 in VN."}, "notes": ["The spectrum is that of independent particles, without local fields or spin–orbit coupling. The free electrons' damping isn't calculated, but taken as 0.1 eV. The transitions between bands are smeared by 0.1 eV, and their lifetimes, which would smooth peaks and dips, are left out.", "A reflectance is a flat surface's at normal incidence, and the colour is that of its mirror reflection in daylight. They and ε are means over polarisations. The film is free-standing and has that mean ε, and the sunlight is AM1.5G. The sphere is far smaller than the wavelength, and a value for a range is a mean over photon energy.", "The lowest plasmon is taken as the first energy at which ε₁ rises through zero with an ε₂ under 2, or under 5 if that zero is sharp. The strongest peak of energy loss can lie far higher. Over 8 eV ε₁ often grazes zero, so the plasmon can be many eV wide, and another zero could have counted. Its energy hasn't been tested against measurement."], "values": {"unscreened_plasma_energy_of_free_electrons_eV": 4.24, "least_unscreened_plasma_energy_over_polarisations_eV": 2.84, "polarisation_of_plasmon_and_onset": "across c", "lowest_plasmon_eV": 16.77, "interband_onset_eV": null, "reflectance_percent": {"450 nm": 46, "550 nm": 49, "633 nm": 63, "650 nm": 66}, "permittivity_at_633_nm": {"ε1": -8.3, "ε2": 9.4}, "interband_ε2": {"0.5 eV": 79, "0.75 eV": 62, "1 eV": 40, "1.25 eV": 29, "1.5 eV": 20, "2 eV": 8.8, "3 eV": 6.7, "5 eV": 6.0}, "plasmonic_quality_−ε1/ε2_at_633_nm": 0.88, "colour_CIELAB": {"L*": 77, "a*": 5, "b*": 6, "C*": 8}, "sunlight_absorbed_by_an_opaque_piece_percent": 36, "daylight_through_a_10_nm_film_percent": 40, "width_of_hyperbolic_range_eV": 0.0, "absorption_of_a_small_sphere_in_water_um2_per_um3": {"400 to 700 nm": 28, "700 to 1350 nm": 4.9}, "mean_interband_ε2_from_800_to_2500_nm": 43}, "structure": {"cell": {"a": 4.199, "c": 10.564}, "sites": [["Ca", "2g", 0, 0.5, 0.2587], ["Mg", "1a", 0, 0, 0], ["Ir", "1b", 0.5, 0.5, 0], ["Ir", "2g", 0, 0.5, 0.6239], ["Ge", "1c", 0.5, 0.5, 0.5], ["Ge", "1d", 0, 0, 0.5], ["Ge", "2g", 0, 0.5, 0.8554]], "relaxed_in": "r²SCAN", "starting_structure": "a calculated one from the Alexandria database"}, "ground_state": {"method": "r²SCAN", "program": "our DFT code", "energy_above_hull_meV_per_atom": 94, "magnetic_order": "none"}, "repeats": [{"of": "a metal's optical spectrum", "report": ["Where the record gives no value, any figure that this repeat has for it isn't a value either.", "Optical spectrum by independent particles, in VASP with r²SCAN, on the structure that r²SCAN relaxed in our DFT code, without local fields or spin–orbit coupling. It takes from our DFT code what the highest bands add to ε₁. The free electrons' damping isn't calculated, but taken as 0.1 eV. VASP smears the transitions by 0.25 eV, against 0.1 in our DFT code, so more of the lowest ones' absorption can show at 0.5 eV.", "The free electrons' plasma energy is 4.19 eV (4.7 across c and 2.8 along c). The plasmon is given for light polarised across c, where the crystal conducts best. That polarisation's ε₁ first rises through zero at 3.11 eV, but with an ε₂ of 6.4 that is too damped to count as a plasmon. The lowest zero that is sharp, or has little loss, is the plasmon at 16.71 eV.", "The transitions between bands give a mean ε₂ of 83 at 0.5 eV, 43 at 1 eV, 10 at 2 eV, 7.1 at 3 eV and 6.0 at 5 eV. Up to 8 eV, it has a peak of 7.5 at 7.1 eV. For light polarised across c, their ε₂ is already over 1 at 0.3 eV, the lowest energy that is looked at, so no onset is given. A clear window, in which it stays under 1 just above the plasmon, is looked for only where the plasmon lies under 5 eV.", "At 633 nm (1.96 eV) the mean ε is −8.2 + 11i, so that −ε₁/ε₂ is 0.74, and a flat surface reflects 62%, as a mean over polarisations. By axis, ε is −5.8 + 10i across c and −13 + 13i along c. By axis it reflects 57% across c and 71% along c, a contrast of 14 points.", "It reflects 45% at 450 nm, 52% at 550 nm and 64% at 650 nm. In daylight that is a lightness L* of 78, with a* = 4 (red is positive and green negative) and b* = 9 (yellow is positive and blue negative), for a chroma of 9.", "An opaque piece absorbs 37% of sunlight (AM1.5G), and a free film 10 nm thick, with its ε averaged over directions, would pass 39% of daylight.", "A sphere of it in water, far smaller than the wavelength, has a cross-section for absorption, in μm² for each μm³, of 27 from 400 to 700 nm and 5.0 from 700 to 1350 nm, as means over photon energy. It has no strong, clear peak between 0.5 and 5 eV. The sphere's plasmon needs ε₁ near −3.5 and a small ε₂.", "From 800 to 2500 nm the transitions between bands give a mean ε₂ of 44. Within that range their ε₂ is 83 at 0.5 eV, 59 at 0.75 eV, 43 at 1 eV, 29 at 1.25 eV and 21 at 1.5 eV.", "From 5.68 eV to 6.51 eV, ε₁ is negative for one polarisation and positive for another, and that is the widest of several such stretches. But to count as hyperbolic it has to be larger in size than ε₂ in both, and no such range is 0.05 eV wide. Within that stretch it comes nearest at 6.24 eV, where ε is 2.5 + 7.1i across c and −0.45 + 5.8i along c.", "These values are from the mean of the spectra on several k-meshes, whose plasma energies are 4.2, 4.2 and 4.2 eV."]}], "notes_on_the_results": {"notes": ["The free electrons' plasma energy is 4.24 eV (4.8 across c and 2.8 along c). The plasmon is given for light polarised across c, where the crystal conducts best. That polarisation's ε₁ first rises through zero at 3.14 eV, but with an ε₂ of 5.7 that is too damped to count as a plasmon. The lowest zero that is sharp, or has little loss, is the plasmon at 16.77 eV.", "Up to 8 eV, the mean ε₂ of the transitions between bands has local peaks of 8.1 at 3.8 eV and 7.7 at 7.2 eV. For light polarised across c, the ε₂ of the transitions between bands is already over 1 at 0.3 eV, the lowest energy that is looked at, so no onset is given. A clear window, in which it stays under 1 just above the plasmon, is looked for only where the plasmon lies under 5 eV.", "At 633 nm, by axis, ε is −5.9 + 9.1i across c and −13 + 10i along c. Depending on the polarisation, it reflects 58% across c and 74% along c, a contrast of 16 points.", "Between 0.5 and 5 eV, a small sphere of it in water absorbs with its most prominent peak at 3.10 eV, where its cross-section for each volume is 46 μm² per μm³ and ε is −2.5 + 6.6i for the polarisation that absorbs most. The sphere's plasmon needs ε₁ near −3.5 and a small ε₂.", "From 5.66 eV to 6.52 eV, ε₁ is negative for one polarisation and positive for another, and that is the widest of several such stretches. But to count as hyperbolic it has to be larger in size than ε₂ in both, and no such range is 0.05 eV wide. Within that stretch it comes nearest at 5.76 eV, where ε is 2.1 + 6.5i across c and −0.93 + 6.8i along c."]}, "run_times": {"this_property": ["Our DFT code, r²SCAN single point with independent-particle optics (10 atoms, 324 k-points, 162-point k-mesh for the optics, 152 bands, k·p interpolation between the k-points): 92 s on 4 vCPUs (AMD EPYC)."]}}